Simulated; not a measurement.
{"formula": "RbAg2AsO4", "space_group": "I-42m", "property": "refractive index and optical absorption", "method": {"name": "r²SCAN by independent particles, moved to HSE06's gap, without excitons, local fields, phonons or spin–orbit coupling", "program": "dft", "known_error": "In our tests on 54 crystals with direct gaps over 1.2 eV, it missed the refractive index measured below the gap by 3% on average, while Abbe numbers were about a quarter too high, and absorption near the edge was often only half the measured."}, "notes": ["The onsets share the error of HSE06's gap. In our tests on 80 compounds of Cu or Ag, HSE06 missed the measured gap by 0.35 eV on average, and was usually too narrow.", "The remaining notes are on the crystal's structure and ground state.", "r²SCAN puts Cu's and Ag's filled d levels too high, so such a compound's gap is typically 0.8 to 1.5 eV too narrow, and can close."], "caution": "Some of these results are doubtful; see the notes after them.", "values": {"refractive_index_at_long_wavelengths": 1.87, "electronic_permittivity": 3.51, "refractive_index_at_589_nm": 1.92, "refractive_index_at_589_nm_by_polarisation": {"across c": 1.94, "along c": 1.9}, "birefringence_at_long_wavelengths": 0.034, "birefringence_at_589_nm": 0.039, "abbe_number": null, "onset_of_direct_absorption_at_1_per_μm_eV": 2.95, "onset_above_band_gap_eV": 0.88, "onset_of_direct_absorption_at_10_per_μm_eV": 4.7, "direct_absorption_at_589_nm_per_μm": 0, "efficiency_of_an_ideal_solar_cell_0.5_μm_thick_by_direct_absorption_percent": 3.4}, "structure": {"cell": {"a": 5.907, "c": 7.3}, "sites": [["Rb", "2a", 0, 0, 0], ["Ag", "4d", 0, 0.5, 0.25], ["As", "2b", 0, 0, 0.5], ["O", "8i", 0.1675, 0.1675, 0.3671]], "relaxed_in": "r²SCAN", "starting_structure": "a calculated one, made by putting other elements into a structure from the Materials Project or the Crystallography Open Database and relaxing it with the learned potential PET-OMat"}, "ground_state": {"method": "r²SCAN", "program": "dft", "energy_above_hull_meV_per_atom": 0, "magnetic_order": "none"}, "notes_on_the_results": {"notes": ["Every transition is moved up by 1.23 eV, which makes the least direct gap 2.83 eV, as in HSE06. The band gap in HSE06 is 2.07 eV, and without phonons nothing is absorbed between the two.", "The transition across r²SCAN's least direct gap, at Γ, is weak: its Kane energy 2|p|²/m is 0.60 eV, as a mean over polarisations (0.00 across c and 1.8 along c). The first transition at that point whose mean Kane energy is 1 eV or more lies 0.43 eV higher.", "Some polarisation reaches 1 per μm at 2.84 eV, and at 3.24 eV all of them do, a spread of 0.39 eV. By axis, it is first reached at 3.24 eV across c and 2.84 eV along c.", "Up to 10 eV, the mean ε₂, smoothed by 0.1 eV, has peaks of 1.8 at 6.3 eV and 3.0 at 8.6 eV.", "The mean index rises by 0.0478 from 656 to 486 nm, for an Abbe number of 19.3, which doesn't count, since with phonons the crystal would absorb some of that light across its indirect gap.", "Sunlight (AM1.5G) offers 13.1 mA/cm² above the band gap of 2.07 eV, of which a film 500 nm thick on a mirror, with no reflection at its front, absorbs 2.2 by direct transitions. With only the radiative loss of a perfect absorber with that gap, a film's efficiency would be 3.4%. With so indirect a gap a real film also absorbs with a phonon's help, as silicon does, and could be far more efficient."]}, "run_times": {"this_property": ["HSE06 single point with band energies (8 atoms, 5×5×5 k-mesh, bands at 4 k-points): 31 s on 16 vCPUs (AMD EPYC).", "r²SCAN single point with independent-particle optics (8 atoms, 7×7×7 k-mesh, 70 bands, k·p interpolation between the k-points): 34 s on 4 vCPUs (AMD EPYC).", "r²SCAN single point with independent-particle optics (8 atoms, 7×7×7 k-mesh, 1 k-point for the optics, 13 empty bands): 13 s on 4 vCPUs (AMD EPYC).", "Together these used 11 vCPU-minutes."]}}